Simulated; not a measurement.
{"formula": "TlSn2VF8", "space_group": "P-1", "property": "refractive index and optical absorption", "method": {"name": "r²SCAN+U by independent particles, moved to HSE06's gap, without excitons, local fields, phonons or spin–orbit coupling", "program": "dft", "known_error": "We have no test on magnets, and in our tests on 54 other crystals with direct gaps over 1.2 eV, it missed the refractive index measured below the gap by 3% on average."}, "notes": ["In a magnet one shift for all transitions is crude, and those within an ion's own shell, which colour many such crystals, are missing. If p, d or f levels of Tl form a band edge, spin–orbit coupling mixes them, which can brighten a weak or forbidden transition, though not one that parity forbids, and can shrink the spread between polarisations.", "The onsets share the error of HSE06's gap. In our tests on 44 magnetic insulators of 3d metals, HSE06 missed the measured gap, mostly an edge of absorption, by 0.7 eV on average, and was usually too wide.", "Coordinates of k are in the reciprocal axes of the conventional cell.", "The remaining notes are on the crystal's structure and ground state.", "In our tests on five chlorides and bromides, the gap in r²SCAN with a U was up to 1.5 eV too narrow. We have tested no fluoride, whose gap may be several eV too narrow.", "r²SCAN+U can choose the wrong magnetic order, or give one to a crystal that really has none."], "caution": "The crystal's structure or ground state is in some doubt; see the notes after the results.", "values": {"refractive_index_at_long_wavelengths": 1.79, "electronic_permittivity": 3.21, "refractive_index_at_589_nm": 1.84, "refractive_index_at_589_nm_by_polarisation": {"at 44° from c": 1.78, "at 35° from a": 1.81, "at 46° from c": 1.92}, "birefringence_at_long_wavelengths": 0.109, "birefringence_at_589_nm": 0.138, "abbe_number": 24, "onset_of_direct_absorption_at_1_per_μm_eV": 3.33, "onset_above_band_gap_eV": 0.14, "onset_of_direct_absorption_at_10_per_μm_eV": 4.9, "direct_absorption_at_589_nm_per_μm": 0, "efficiency_of_an_ideal_solar_cell_0.5_μm_thick_by_direct_absorption_percent": 1.1}, "structure": {"cell": {"a": 4.818, "b": 5.044, "c": 8.198, "alpha": 81.06, "beta": 87.14, "gamma": 91.22}, "sites": [["Tl", "1a", 0, 0, 0], ["Sn", "2i", 0.4707, 0.4514, 0.7393], ["V", "1b", 0, 0, 0.5], ["F", "2i", 0.1925, 0.8407, 0.3309], ["F", "2i", 0.2425, 0.8449, 0.6668], ["F", "2i", 0.2702, 0.3226, 0.453], ["F", "2i", 0.2478, 0.4242, 0.1083]], "relaxed_in": "r²SCAN+U (U = 1 eV on V)", "starting_structure": "a calculated one from the Alexandria database"}, "ground_state": {"method": "r²SCAN+U", "program": "dft", "energy_above_hull_meV_per_atom": 46, "magnetic_order": "ferromagnetic", "kind_of_order_is_decided_in_this_method": false}, "notes_on_the_results": {"notes": ["Every transition is moved up by 1.49 eV, which makes the least direct gap 3.29 eV, as in HSE06. The band gap in HSE06 is 3.20 eV, and without phonons nothing is absorbed between the two.", "The transition across r²SCAN+U's least direct gap, at a point near k = (0.06, 0.37, −0.3), is weak: its Kane energy 2|p|²/m is 0.02 eV, as a mean over polarisations. The first transition at that point whose mean Kane energy is 1 eV or more lies 2.57 eV higher.", "Some polarisation reaches 1 per μm at 3.29 eV, and at 4.36 eV all of them do, a spread of 1.07 eV. The first polarisation lies at 37° from c and the last at 40° from a, 86° apart. In between, the strongest absorption falls back to 0.01 per μm, at 3.64 eV.", "Up to 10 eV, the mean ε₂, smoothed by 0.1 eV, has peaks of 3.3 at 7.0 eV and 3.2 at 8.8 eV.", "Sunlight (AM1.5G) offers 1.1 mA/cm² above the band gap of 3.20 eV, of which a film 500 nm thick on a mirror, with no reflection at its front, absorbs 0.4 by direct transitions. With only the radiative loss of a perfect absorber with that gap, a film's efficiency would be 1.1%.", "The remaining notes are on the crystal's structure and ground state.", "Started from a learned potential's guess instead, DFT relaxes the crystal into another form, with space group P-1 and 16.89 Å³ per atom, which is 23 meV per atom lower, and which the energy above the hull doesn't count.", "The magnetic order is undecided, since the lowest states are too close to rank with confidence.", "The gap depends on the order: in r²SCAN+U and on the same k-points, another state, with opposed spins and no net moment, has a gap that is 0.10 eV wider."]}, "run_times": {"this_property": ["HSE06 single point with band energies (12 atoms, 36 k-points, bands at 5 k-points, spin-polarised): 71 s on 16 vCPUs (Intel Xeon).", "r²SCAN+U single point with independent-particle optics (12 atoms, 224 k-points, 112-point k-mesh for the optics, 102 bands, k·p interpolation between the k-points, spin-polarised): 67 s on 16 vCPUs (Intel Xeon).", "r²SCAN+U single point with independent-particle optics (12 atoms, 224 k-points, 1 k-point for the optics, 24 empty bands, spin-polarised): 1.7 min on 16 vCPUs (Intel Xeon).", "Together these used 63 vCPU-minutes."]}}